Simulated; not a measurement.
{"property": "capture of carriers at a defect's level", "host": "Hf₀.₅Zr₀.₅O₂ in hafnia's polar orthorhombic form, with Hf and Zr in alternate (001) planes", "formula": "HfZrO4", "space_group": "Pc", "defect": "an interstitial H next to an interstitial H", "symbol": "H_i–H_i", "level": "(-1/-2)", "method": "Every value is calculated by DFT, and not measured, in our plane-wave PAW DFT code. Each is under its method's name: the screened hybrid HSE06; DD-r²SCAN, which is r²SCAN with a share of 1/ε∞ = 0.205 of unscreened exact exchange; the middle-range hybrid HISS; or plain r²SCAN, whose gap is too narrow. The cell has 144 sites, on r²SCAN's lattice, with one mean-value k-point and smooth cutoffs centred on 510 eV (HSE06 and HISS) and 540 eV (DD-r²SCAN and r²SCAN). Each charge's start came from a search of many sites, shapes and spins in r²SCAN and HSE06, on an earlier build. HSE06 relaxed those starts. To find two states that a downhill path joins, one charge's structure is then given the other charge and relaxed. Each method relaxed both states at those spins, and followed each along the line through the minima, with closed shells kept unpolarised. Lower electronic states were searched for at both minima's structures, and not at the other points. The points take a looser SCF tolerance than the default, which moved a test's energy by under 0.2 meV. Where the carrier leaves its orbital on the defect, the difference of the two curves is extended as a straight line. Levels have Kumagai and Oba's correction (Phys. Rev. B 89, 195205), and count from that method's own band edges. The ions beyond the cell are added, as a second vibration that a point charge displaces, to the relaxation energies, Huang–Rhys factors, light, barriers and cross-sections. Cross-sections follow Alkauskas, Yan and Van de Walle (Phys. Rev. B 90, 075202), on each method's anharmonic curves. All take HSE06's electron–phonon coupling with the bands within 26 meV of the edge, uncorrected for the cell's charge, and a point charge's Sommerfeld factor at HSE06's harmonic mean mass. That analysis is by our own code. There is no spin–orbit coupling, dispersion term, vibrational entropy or narrowing of the gap by vibrations.", "lab_check": {"result": "This kind missed most of the marks that were set before it was compared with measurements. Only its levels passed. The figures are HSE06's, mostly for Si, Ge and GaN, and no gate oxide or silicon nitride was checked.", "levels": "Passed in HSE06 and DD-r²SCAN, and missed in the other two. 55 of 57 were found, and missed by 0.13 eV on average (10% of the gap), and by up to 0.67. DD-r²SCAN's missed by 0.13, HISS's by 0.18 and r²SCAN's by 0.28. Differences within a host missed by 0.14 eV, which is 90% of their mean size, though those over 0.2 eV had the right sign in 93% of pairs. The only three in oxides (Ga₂O₃ and ZnO) were all about 0.4 eV too shallow (34 to 71% of their depth). HSE06's gaps of GaN and AlN are 8% too narrow, and the other hybrids' 5 to 16% too wide. Oxides' gaps may be further off.", "relaxation_energies": "Missed. 20 were too large by 0.17 eV on average (53% of the measured mean), as an offset and not a factor, and the other hybrids' were larger still. In GaN about 0.07 eV of that comes from how the measured ones are defined. Changes within a host were good to 28%, and those over 0.1 eV had the right sign in 96% of pairs. Ten phonon energies were 37% too low, largely as they leave out the ions beyond the cell.", "light": "Missed. All 16 energies were too low, by 0.45 eV on average (17%; DD-r²SCAN's missed by 12% and HISS's by 11%) and by up to 1.3 in ZnO, though changes over 0.2 eV within a host all had the right sign. Ten widths in GaN were within 11% on average, but their order was unreliable.", "cross_sections": "Missed badly. 30 of 44 got a value. The 16 that release under three times their relaxation energy were off by a median factor of 10, and by up to 10⁵. The other 14 were off by a median factor of about 6,000, and by up to 10¹⁰ or more, nearly all too low, as were all 7 at attractive centres.", "barriers": "Missed. The cross-sections' own had a value for only 11, which missed by 0.02 eV on average, or as much as their size. Of the 16 classical barriers on the curves, 8 were under 0.1 eV, and the rest were 0.12 to 2.3 eV. So a high barrier or a small cross-section here doesn't show that the real capture is slow."}, "known_error": "A random sample, of 69 levels of 25 defects, was repeated in HSE06 in a cell about twice as large, at one k-point. In gaps over 2 eV the levels moved by 0.3% of the gap on average, the relaxation energies by 1.5% of their mean and the barriers by 5% of theirs. In narrower gaps those were 1.3%, 7% and 27%, the last mostly in a few cases. Cross-sections typically moved under twofold, but at worst by over 10⁵ (in Ge). By the later, fuller set of those repeats, about one in nine distances between the minima, and one in seven Huang–Rhys factors, moved by 10% or more. Searching 26 crossings in all coordinates changed their barriers by about 20% of their mean, and lowered 5 by over 0.1 eV. In a small cell, VASP's HSE06 repeated 172 sums of the two relaxation energies to 0.3% of their mean in the wider gaps, and to 0.5% in the narrower. In one more it ended in another electronic state, and was 55% higher. A barrier that rests on an extended curve is rough. Searching 61 defects again, with three times the random moves, found a lower state at 7 of their 183 stable charges (4%).", "definitions": "Q is the mass-weighted distance along the straight line from the higher charge's minimum (x = 0) to the lower's (x = 1). A charge's relaxation energy is its energy at the other's structure above its own minimum. Its phonon energy is from the cell's curvature along Q about that minimum, and its Huang–Rhys factor counts the phonons in its relaxation. A barrier on the curves is the least classical energy at which the two states meet, with the carrier at its band's edge. Tunnelling or a crossing off the line can make a real activation energy far lower, and a repulsive centre's field adds to it. Marcus's is (released − λ)²/4λ, for the mean relaxation energy λ, where the two are within twofold. A capture is inverted if it releases more than the final charge's relaxation energy. Light's energies are vertical ones, between the level and that band's edge. They're given where they lie in the gap and both charges keep the carrier on the defect, and don't show that it glows. A width is at half height, for a Gaussian. It takes one vibration along the line for all those in the cell, and so is narrower than they would give wherever soft and stiff ones both take part. A cross-section is for direct capture by many phonons alone, into one final structure, and is the coefficient over √(3kT/m), with the density-of-states mass. It leaves out capture through excited or hydrogen-like states, other vibrations, Auger capture and light, so a real one can be far larger. The carrier is taken to be in its band, though many oxides trap holes by themselves. A host's atom between the sites, with an empty site beside it, has sometimes just swung aside by about 1 Å, with its bonds whole. A small v is a vacancy.", "notes_with_values_in_HSE06_unless_they_name_another_method": ["In this host HSE06 traps a hole with no defect, about 0.35 eV from its band's edge. So a defect binds one only by as much as its level is deeper than that.", "Some of these results are doubtful; see the notes after them."], "band_gap_eV": {"HSE06": 5.62, "DD-r²SCAN": 6.33, "HISS": 6.49, "r²SCAN": 4.47}, "level_above_valence_band_eV": {"HSE06": 2.35, "DD-r²SCAN": 2.62, "HISS": 2.86, "r²SCAN": 1.52}, "distance_between_the_minima_u½Å": {"HSE06": 8.23, "DD-r²SCAN": 8.12, "HISS": 8.17, "r²SCAN": 8.15}, "longest_move_of_an_atom_Å": {"HSE06": 1.24, "DD-r²SCAN": 1.25, "HISS": 1.25, "r²SCAN": 1.24}, "part_of_each_relaxation_energy_from_ions_beyond_the_cell_eV": 0.29, "states": [{"charge": -1, "net_spin_μB": 1, "structure_in_HSE06": "One H lies between the sites, with 1 O at 1.01 Å. One H lies between the sites, with 2 Zr at 1.97 to 2.31 Å, 1 Hf at 1.98 Å and 4 O at 2.05 to 2.33 Å. Those two atoms are 3.52 Å apart.", "relaxation_is_a_rough_one_from_an_extended_curve_in": "r²SCAN", "relaxation_energy_eV": {"HSE06": 1.85, "DD-r²SCAN": 1.84, "HISS": 2.07, "r²SCAN": 1.55}, "phonon_energy_meV": {"HSE06": 42, "DD-r²SCAN": 40, "HISS": 45, "r²SCAN": 38}, "Huang_Rhys_factor": {"HSE06": 40.0, "DD-r²SCAN": 42.0, "HISS": 43.0, "r²SCAN": 37.0}}, {"charge": -2, "net_spin_μB": 0, "structure_in_HSE06": "One H lies between the sites, with 2 Zr at 1.91 to 2.12 Å, 4 O at 2.09 to 2.28 Å, 1 H at 2.14 Å and 1 Hf at 2.14 Å. One H lies between the sites, with 2 Zr at 1.95 to 2.17 Å, 1 Hf at 2.02 Å, 1 H at 2.14 Å and 3 O at 2.16 to 2.28 Å. Those two atoms are 2.14 Å apart. Of the host's other atoms, these have drawn together: O–Zr from 3.45 to 2.77 Å and O–Hf from 3.28 to 2.44 Å.", "relaxation_is_a_rough_one_from_an_extended_curve_in": "r²SCAN", "relaxation_energy_eV": {"HSE06": 3.57, "DD-r²SCAN": 3.77, "HISS": 3.94, "r²SCAN": 3.65}, "phonon_energy_meV": {"HSE06": 33, "DD-r²SCAN": 33, "HISS": 34, "r²SCAN": 33}, "Huang_Rhys_factor": {"HSE06": 100.0, "DD-r²SCAN": 110.0, "HISS": 110.0, "r²SCAN": 110.0}}], "electron_capture": {"reaction": "H_i–H_i(-1) + e⁻ → H_i–H_i(-2)", "centre": "repulsive", "energy_released_eV": {"HSE06": 3.27, "DD-r²SCAN": 3.71, "HISS": 3.63, "r²SCAN": 2.95}, "barrier_rests_on_an_extended_curve_in": "HISS", "barrier_on_the_curves_eV": {"HSE06": 0.08, "DD-r²SCAN": 0.0, "HISS": "0.2 to 0.5, by where the extension begins"}, "Marcus's_barrier_eV": {"HSE06": 0.03, "HISS": 0.03}, "absorbed_light_that_frees_the_carrier_eV": {"HSE06": 5.12, "DD-r²SCAN": 5.55, "HISS": 5.71}, "direct_multiphonon_cross_section_at_300_K_cm²": {"HSE06": 6.5e-16, "DD-r²SCAN": 7.9e-15, "r²SCAN": 3.5e-20}, "its_range_among_the_hybrids_in_decades": 1.1, "in_HSE06": {"coupling_eV_per_u½Å": 0.04, "coupling_taken_at": "H_i–H_i(-2)", "Sommerfeld_factor_at_300_K": 0.015, "coefficient_at_300_K_cm³_per_s": 5.7e-09, "cross_section_cm²": {"150 K": 1.3e-16, "450 K": 1.7e-15}, "its_activation_energy_near_300_K_eV": 0.06}}, "hole_capture": {"reaction": "H_i–H_i(-2) + h⁺ → H_i–H_i(-1)", "centre": "attractive", "energy_released_eV": {"HSE06": 2.35, "DD-r²SCAN": 2.62, "HISS": 2.86, "r²SCAN": 1.52}, "barrier_rests_on_an_extended_curve_in": "HSE06, DD-r²SCAN, HISS and r²SCAN", "barrier_on_the_curves_eV": {"HSE06": 0.09, "r²SCAN": 0.0}, "Marcus's_barrier_eV": {"HSE06": 0.01, "HISS": 0.0}, "emitted_light_eV": {"HSE06": 0.5, "DD-r²SCAN": 0.78, "HISS": 0.79}, "its_width_at_0_K_eV": {"DD-r²SCAN": 0.46, "HISS": 0.48}, "doubts_on_the_cross_section": "The coupling along the line is very weak, as it is where symmetry forbids it, so other vibrations, or a band just past the edge, may carry the capture. With the coupling at H_i–H_i(-2) instead, HSE06 gives 1.3e-17 cm². An attractive centre often captures much faster through its hydrogen-like states. A value over 1.7e-14 cm² passes what s-wave scattering allows at 300 K, so it only shows that the capture is very fast.", "direct_multiphonon_cross_section_at_300_K_cm²": {"HSE06": 3.2e-15, "DD-r²SCAN": 2.1e-16, "HISS": 2.5e-16, "r²SCAN": 3e-14}, "its_range_among_the_hybrids_in_decades": 1.2, "in_HSE06": {"coupling_eV_per_u½Å": 0.0027, "coupling_taken_at": "H_i–H_i(-1)", "Sommerfeld_factor_at_300_K": 18.0, "coefficient_at_300_K_cm³_per_s": 2.3e-08, "cross_section_cm²": {"150 K": 4.4e-15, "450 K": 3e-15}, "its_activation_energy_near_300_K_eV": -0.01}}, "agreement_between_methods": {"the_level_lies": {"in the gap's lower half": "HSE06, DD-r²SCAN, HISS and r²SCAN"}, "the_lower_barrier_on_the_curves_is": {"neither, within 0.05 eV or both too high": "HSE06", "the electron's": "DD-r²SCAN", "the hole's": "r²SCAN"}, "the_electron's_capture_is": {"not inverted": "HSE06, DD-r²SCAN, HISS and r²SCAN"}, "the_hole's_capture_is": {"inverted": "HSE06, DD-r²SCAN and HISS", "not inverted": "r²SCAN"}, "range_of_λ_among_the_hybrids_as_percent_of_its_mean": 10}, "atoms_in_HSE06": {"orbital_that_takes_the_carrier": "By Löwdin's projections at x = 0.5 and one k-point, which can make like atoms differ, it has 27% on H1 (mostly s), 23% on O1 (mostly p), 9% on Hf3 (mostly d), 8% on Zr1 (mostly d), 6% on Zr5 (mostly d) and 5% on O5 (mostly p), and 2% on the half of the atoms that is furthest from the defect.", "bonds_and_near_distances_that_change_most_Å_from_-1_to_-2": ["O1–H1 1.005 → 2.253", "Zr2–H1 2.304 → 3.293", "Zr5–H1 3.081 → 2.115", "Hf2–H1 2.532 → 3.263", "Zr5–H2 2.876 → 2.169", "O5–Zr6 3.457 → 2.765"], "columns": "atom | place at x = 0, in Å from the defect's middle | move to x = 1, in Å | moments at x = 0 and 1, in μB | Bader charges likewise", "nearest_atoms": ["H1 | 1.27 -1.17 -0.31 | -0.93 0.21 0.79 | 0.07 0.00 | 0.40 -0.53", "H2 | -1.27 1.17 0.31 | 0.10 -0.63 0.15 | 0.00 0.00 | -0.50 -0.54", "O1 | 1.68 -0.51 -0.95 | 0.23 0.05 -0.11 | 0.09 0.00 | -1.32 -1.36", "Zr1 | 0.66 1.21 -0.08 | 0.05 -0.36 0.11 | 0.02 0.00 | 2.64 2.58", "Hf1 | -1.42 1.12 2.28 | -0.02 -0.02 0.10 | 0.00 0.00 | 2.71 2.71", "O2 | -0.81 -0.14 -1.19 | 0.17 -0.16 -0.28 | 0.00 0.00 | -1.35 -1.36", "O3 | -0.25 2.74 1.21 | -0.10 -0.18 -0.06 | 0.00 0.00 | -1.37 -1.38", "O4 | -3.09 2.13 1.12 | 0.06 -0.06 -0.03 | 0.00 0.00 | -1.38 -1.39", "Zr2 | 3.52 -1.65 -0.10 | -0.01 0.05 -0.11 | 0.24 0.00 | 2.57 2.73", "Zr3 | -1.79 3.37 -0.15 | 0.05 0.01 -0.04 | 0.00 0.00 | 2.71 2.73", "O5 | 0.31 0.07 1.62 | 0.16 0.29 0.56 | 0.01 0.00 | -1.37 -1.35", "O6 | -0.14 -2.67 -1.48 | 0.05 -0.08 0.07 | 0.01 0.00 | -1.39 -1.37", "O7 | 2.46 -2.93 -1.46 | 0.03 -0.02 0.01 | 0.02 0.00 | -1.40 -1.38", "O8 | -0.26 2.46 -1.47 | 0.09 -0.17 0.05 | 0.00 0.00 | -1.39 -1.41", "Hf2 | 1.15 -1.63 -2.80 | -0.04 0.12 0.16 | 0.01 0.00 | 2.77 2.79", "O9 | -0.40 -2.64 1.10 | -0.06 -0.14 0.06 | 0.02 0.00 | -1.41 -1.37", "Hf3 | 1.23 -1.67 2.32 | -0.09 0.08 0.04 | 0.18 0.00 | 2.66 2.74", "Zr4 | 0.89 -3.95 -0.16 | -0.01 -0.09 0.03 | 0.11 0.00 | 2.68 2.73", "Zr5 | -1.77 -1.61 -0.19 | 0.15 0.10 0.11 | 0.01 0.00 | 2.73 2.67", "Zr6 | 0.84 1.04 4.90 | -0.03 0.01 -0.06 | 0.00 0.00 | 2.73 2.73"]}, "curves_in_HSE06": {"columns": "x | Q in u½Å | the cell's energy in eV above its own minimum, of H_i–H_i(-1) | of H_i–H_i(-2). Brackets mark a point that the curve leaves out, as one charge's electrons are changing their state there or before it, and a dash one that wasn't obtained.", "points": ["-0.35 | -2.87 | 2.465 | (5.783)", "-0.25 | -2.04 | 1.368 | (4.685)", "-0.16 | -1.35 | 0.605 | (3.918)", "-0.11 | -0.90 | 0.257 | (3.564)", "0.00 | 0.00 | 0.000 | 3.283", "0.10 | 0.82 | 0.144 | 3.375", "0.20 | 1.65 | 0.364 | 3.457", "0.30 | 2.47 | 0.440 | 3.213", "0.40 | 3.29 | 0.428 | 2.652", "0.50 | 4.11 | 0.439 | 1.967", "0.60 | 4.94 | 0.518 | 1.308", "0.70 | 5.76 | 0.676 | 0.754", "0.80 | 6.58 | 0.908 | 0.341", "0.90 | 7.40 | 1.209 | 0.087", "1.00 | 8.23 | 1.566 | 0.000", "1.13 | 9.28 | (2.007) | 0.145", "1.26 | 10.36 | – | 0.607", "1.39 | 11.44 | – | 1.408", "1.53 | 12.56 | – | 2.610"]}, "host_crystal": {"primitive_cell_Å": ["0.0000 5.0511 0.0000", "-0.0077 0.0000 5.0781", "5.2654 0.0000 -0.0080"], "supercell_matrix": [[-2, 1, -1], [1, -2, -1], [-1, -2, 1]], "nearest_image_Å": 12.5, "means_over_directions_in_r²SCAN": {"optical_permittivity": 4.88, "static_permittivity": 23.6, "mean_longitudinal_optical_phonon_meV": 83}, "masses_of_one_band_and_valley_in_HSE06": {"electron": {"density_of_states": 1.8, "harmonic_mean": 1.8}, "hole": {"density_of_states": 2.5, "harmonic_mean": 1.7}}}, "notes_on_the_results": {"notes_with_values_in_HSE06_unless_they_name_another_method": ["This H_i–H_i(-1) lies 0.42 eV above the lowest that was found at that charge, and so is metastable. The level between the two charges' lowest states is at 2.77 eV from the valence band's edge.", "H_i–H_i(-1) is never the lowest charge (a negative U), by at least 1.22 eV: 0 and -2 are equal at 3.98 eV from the valence band's edge.", "In HSE06 and DD-r²SCAN the carrier moves to other atoms on the way to the conduction band, and the curves follow it. Its first orbital might give a lower barrier.", "In HSE06 and DD-r²SCAN a curve has a hump between the minima, so the straight line is a poor path, and its barriers, phonon energies and cross-sections may be far off.", "In HISS the curves leave out one or more points at or between the minima, from where the energy or slope breaks from their trend, so barriers beyond that are less sure.", "In HISS and r²SCAN an atom moves by over 0.6 Å, so one straight vibration describes the change only roughly."]}, "run_times": ["HSE06 relaxation and search for lower electronic states in our DFT code, 4 runs (146 atoms): 28 to 56 s each on one H100.", "HSE06 in our DFT code: both charges' relaxations, the points of both curves, and the searches for lower electronic states (146 atoms): 318 s on one H100.", "HSE06 relaxation of the perfect supercell, and band edges in the primitive cell, in our DFT code (144 atoms): 24 s on one H200.", "HSE06 electron–phonon couplings with the band edges in our DFT code (146 atoms): 162 s on one H100.", "DD-r²SCAN in our DFT code: both charges' relaxations, the points of both curves, and the searches for lower electronic states (146 atoms): 439 s on one H100.", "DD-r²SCAN relaxation of the perfect supercell, and band edges in the primitive cell, in our DFT code (144 atoms): 24 s on one H200.", "HISS in our DFT code: both charges' relaxations, the points of both curves, and the searches for lower electronic states (146 atoms): 488 s on one H100.", "HISS relaxation of the perfect supercell, and band edges in the primitive cell, in our DFT code (144 atoms): 34 s on one H200.", "r²SCAN in our DFT code: both charges' relaxations, the points of both curves, and the searches for lower electronic states (146 atoms): 1,632 s on 32 vCPUs (AMD EPYC 9755).", "r²SCAN relaxation of the perfect supercell, and band edges in the primitive cell, in our DFT code (144 atoms): 17 s on 32 vCPUs (AMD EPYC)."]}